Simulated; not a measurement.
{"formula": "Rb2AgVS4", "space_group": "Fddd", "property": "relaxed structure and ground state", "method": {"name": "vdW-DF-cx", "program": "VASP 6.6.1", "in_general": "The crystal is relaxed with density functional theory in VASP, a plane-wave PAW code, using vdW-DF-cx, a nonlocal van der Waals functional, with spin. DFT starts from a learned potential's guess (PET-MAD or PET-OMat) where that lies near the starting structure, and from the starting structure too where the guess goes far. A few collinear magnetic orders are tried wherever a moment survives, and the relaxation keeps the starting symmetry unless such an order lowers it. All this is at 0 K, for perfectly ordered crystals, without zero-point energy, spin–orbit coupling or a Hubbard U. VASP gives the energies, forces and stresses, and our own optimiser moves the atoms and the cell, with the stress corrected for the finite cutoff."}, "structure": {"origin_choice": 2, "cell": {"a": 5.741, "b": 13.252, "c": 22.973}, "sites": [["Rb", "16g", 0.125, 0.125, 0.4442], ["Ag", "8a", 0.125, 0.125, 0.125], ["V", "8b", 0.125, 0.125, 0.625], ["S", "32h", 0.081, 0.2769, 0.9309]], "relaxed_in": "vdW-DF-cx", "starting_structure": "a measured one from the Crystallography Open Database", "before_relaxation": {"space_group": "Fddd", "origin_choice": 2, "cell": {"a": 5.82, "b": 13.359, "c": 23.184}, "sites": [["Rb", "16g", 0.125, 0.125, 0.4451], ["Ag", "8a", 0.125, 0.125, 0.125], ["V", "8b", 0.125, 0.125, 0.625], ["S", "32h", 0.0785, 0.2775, 0.9302]]}}, "values": {"volume_Å3_per_atom": 27.31, "density_g_per_cm3": 3.48, "formation_energy_eV_per_atom": -1.0, "band_gap_eV": 1.34, "least_direct_gap_eV": 1.48, "magnetic_order": "none"}, "measured": ["Measured at an unlisted temperature: a = 5.820 Å, b = 13.359 Å and c = 23.184 Å (Bensch and Dürichen, Chemische Berichte, 1996; COD 1509519). The relaxed volume is 3.0% smaller. In the measured cell, the relaxed fractional coordinates put every atom within 0.03 Å of its measured place."], "notes_on_the_results": {"notes": ["Relaxed Rb₂AgVS₄: space group Fddd, 16 atoms in the primitive cell, 27.31 Å³ per atom, 3.48 g/cm³", "Neighbours: Rb has 8 S at 3.32 to 3.73 Å. Ag has 4 S at 2.49 Å and 2 V at 2.87 Å [AgS₄ tetrahedron, angles 95 to 118°]. V has 4 S at 2.18 Å and 2 Ag at 2.87 Å [VS₄ tetrahedron, angles 107 to 114°]. S has 1 V at 2.18 Å, 1 Ag at 2.49 Å (V–S–Ag 76°) and 4 Rb at 3.32 to 3.73 Å. The shortest Rb–Ag distance is 3.94 Å and Rb–V 3.94 Å.", "Formation energy: −1.000 eV per atom, from bcc Rb (space group Im-3m), fcc Ag (space group Fm-3m), bcc V (space group Im-3m) and orthorhombic S₈ (space group Fddd).", "Magnetism: no moments survive from a start with parallel spins.", "Band gap (vdW-DF-cx): 1.34 eV, indirect, from a point near k = (0.51, 0, 0.06) to Γ. The least direct gap is 1.48 eV, at a point near k = (0.49, 0, 0). Here k is in the reciprocal axes of the conventional cell."]}, "run_times": {"this_calculation": ["VASP, vdW-DF-cx single point, 2 runs (16 atoms): 79 s (15 k-points, spin-polarised, light settings) and 98 s (81 k-points) on 32 vCPUs (AMD EPYC).", "The learned potential PET-OMat, finite-difference Hessian to precondition DFT's relaxation (16 atoms): 12 s on 4 vCPUs (AMD EPYC).", "VASP, vdW-DF-cx relaxation (16 atoms, 15 k-points, 4 steps): 4.0 min on 32 vCPUs (Intel Xeon).", "VASP, vdW-DF-cx single point with band energies (16 atoms, 20 k-points, bands at 103 k-points): 6.6 min on 32 vCPUs (AMD EPYC).", "Together these used 7.3 vCPU-hours."]}}